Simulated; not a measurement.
{"formula": "NaAg2CrCl6", "space_group": "P2_1/c", "property": "orbital make-up of the electronic states", "method": {"name": "r²SCAN+U (U = 1 eV on Cr), with Löwdin's projections of the states", "program": "our DFT code", "known_error": "In our tests on eleven compounds of Cr to Ni, VASP's U, which acts on other orbitals than our DFT code's, gave the d states 1 to 9 points more of the valence edge, in one made the lowest empty state another band's, and moved the d states' centre up by up to 0.4 eV and the anion's p down by up to 0.6 in the five where those were compared, while another choice of orbitals often changes a share by 10 to 60% of itself."}, "notes": ["Our DFT code projects the states on free atoms' orbitals, made orthogonal by Löwdin's method, and our own script averages over energy, so counts and shares are approximate.", "A shell's centre is the mean energy of the middle 80% of its filled states, over all its element's atoms, and its marks are the means around their 10% and 90% points. Its count includes its share of the bonds, so a formally empty shell has one too.", "Energies are from the valence-band top, and states are counted down to −12 eV, or −17 for Cr 3d and Cl 3p. A shell may have gaps between its marks, so its centre is a mean and needn't be a level. Weight in a distant band can pull a mark far out, and the centre too.", "The U lowers the filled states of the shell that it acts on and raises the empty ones, so these figures depend on its size.", "The shares of the highest filled and the lowest empty state are means over any states that are degenerate with them. Those within 0.3 eV can differ, since a flatter band nearby can outweigh that state.", "The rest of the states lies in shells that aren't named, such as most elements' outer s, or in no orbital, as between the atoms. Most metals' empty p shells aren't projected on, so their neighbours' counts and shares take in part of that weight.", "The remaining notes are on the crystal's structure and ground state.", "In our tests on five chlorides and bromides, the gap in r²SCAN with a U was up to 1.5 eV too narrow.", "r²SCAN+U can choose the wrong magnetic order, or give one to a crystal that really has none."], "caution": "The crystal's structure or ground state is in some doubt; see the notes after the results.", "values": {"filled_shells": {"Ag 4d": {"electrons_per_atom": 9.9, "centre_eV": -1.56, "lower_mark_eV": -3.1, "upper_mark_eV": -0.4}, "Cr 3d": {"electrons_per_atom": 4.4, "centre_eV": -2.81, "lower_mark_eV": -5.3, "upper_mark_eV": -1.1}, "Cl 3p": {"electrons_per_atom": 5.5, "centre_eV": -2.67, "lower_mark_eV": -4.2, "upper_mark_eV": -0.7}}, "shares_within_0.3_eV_of_the_valence_band_top_percent": {"Cl 3p": 49, "Ag 4d": 48, "Cr 3d": 2, "the rest": 1}, "shares_within_0.3_eV_of_the_conduction_band_bottom_percent": {"Cr 3d": 60, "Cl 3p": 32, "Ag 4d": 1, "the rest": 7}, "shares_of_the_highest_filled_state_percent": {"Ag 4d": 48, "Cl 3p": 48, "Cr 3d": 2, "the rest": 1}, "shares_of_the_lowest_empty_state_percent": {"Cr 3d": 63, "Cl 3p": 28, "the rest": 9}, "other_spins_edge_below_the_valence_band_top_eV": 0.01, "other_spins_edge_above_the_conduction_band_bottom_eV": 1.24, "top_and_bottom_have_opposite_spins": false}, "structure": {"cell": {"a": 6.609, "b": 6.784, "c": 11.729, "beta": 123.81}, "sites": [["Na", "2a", 0, 0, 0], ["Ag", "4e", 0.262, 0.0681, 0.743], ["Cr", "2d", 0.5, 0, 0.5], ["Cl", "4e", 0.1513, 0.0694, 0.2761], ["Cl", "4e", 0.2573, 0.6656, 0.0581], ["Cl", "4e", 0.4274, 0.2023, 0.0772]], "relaxed_in": "r²SCAN+U (U = 1 eV on Cr)", "starting_structure": "a calculated one from the Alexandria database"}, "ground_state": {"method": "r²SCAN+U", "program": "our DFT code", "energy_above_hull_meV_per_atom": 22, "magnetic_order": "ferromagnetic", "kind_of_order_is_decided_in_this_method": false}, "notes_on_the_results": {"notes": ["The remaining notes are on the crystal's structure and ground state.", "The magnetic order is undecided, since the lowest states are too close to rank with confidence."]}, "run_times": {"this_property": ["Our DFT code, r²SCAN+U single point with density of states (20 atoms, 48 k-points, 432-point k-mesh for the density of states, spin-polarised): 2.5 min on 16 vCPUs (Intel Xeon)."]}}